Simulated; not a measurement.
{"formula": "RbK2GdV2O8", "space_group": "P-3m1", "property": "relaxed structure and formation energy", "method": {"name": "r²SCAN", "program": "dft", "known_error": "On oxides and halides in our tests, it missed measured formation enthalpies by 0.07 eV per atom and volumes by 1% on average. Its competing phases and elements may have used any of our builds. Put on one zero, their energies agreed within 0.13 meV per atom in nine of ten, but about one magnetic run in fifty ended in another state."}, "notes": ["The hull is built from a list of measured and predicted phases of these elements, in the same method. Most of those were relaxed by a learned potential and then loosely by DFT, which in a few left the potential's cell as it was.", "In our tests the cohesive energies of 22 transition metals missed by 0.4 eV per atom on average, and a compound carries its elements' errors in proportion.", "A label such as O1 counts that element's sites, in the structure's order.", "Our list of phases has no other structure of this formula, so none was compared.", "In a wide-gap oxide of Ti, V, Nb, Ta, Mo or W, the gap in r²SCAN is typically 0 to 15% below the measured edge of absorption, by our tests.", "r²SCAN can choose the wrong magnetic order, or give one to a crystal that really has none."], "caution": "Some of these results are doubtful; see the notes after them.", "values": {"formation_energy_eV_per_atom": -2.779, "energy_above_hull_meV_per_atom": 2, "cohesive_energy_eV_per_atom": 5.53, "band_gap_eV": 3.77, "gap_is_direct": false, "least_direct_gap_eV": 3.84, "density_g_per_cm3": 3.86, "volume_Å3_per_atom": 16.93, "magnetic_order": "ferromagnetic", "kind_of_order_is_decided_in_this_method": false, "net_moment_μB_per_formula_unit": 7.0, "dimensions_of_bonding": 3, "is_polar": false, "nearest_neighbours_Å": {"V–O": 1.65, "Gd–O": 2.28, "K–O": 2.59, "Rb–O": 3.07}, "neighbours": {"Rb": "12 O (6 at 3.07 and 6 at 3.46 Å)", "K": "10 O (1 at 2.59, 6 at 2.99 and 3 at 3.24 Å)", "Gd": "6 O at 2.28 Å [GdO₆ octahedron]", "V": "4 O (1 at 1.65 and 3 at 1.73 Å) [VO₄ tetrahedron]", "O1": "1 V at 1.65 Å, 1 K at 2.59 Å and 3 Rb at 3.46 Å", "O2": "1 V at 1.73 Å, 1 Gd at 2.28 Å, 3 K (2 at 2.99 and 1 at 3.24 Å) and 1 Rb at 3.07 Å"}, "shortest_distances_of_other_pairs_Å": {"K–V": 3.42, "K–Gd": 3.74, "Rb–Gd": 3.83, "Rb–V": 3.92, "Gd–V": 3.98}, "lowest_mixture_of_other_formulas": [{"formula": "K3GdV2O8", "space_group": "P2_1/m", "share_of_atoms": 0.667, "formation_energy_eV_per_atom": -2.786, "structure_is_by_analogy": true}, {"formula": "Rb3GdV2O8", "space_group": "P-3m1", "share_of_atoms": 0.333, "formation_energy_eV_per_atom": -2.769, "structure_is_by_analogy": true}], "energy_above_that_mixture_meV_per_atom": 2}, "measured": ["Measured at an unlisted temperature: a = 5.971 Å and c = 7.722 Å (Izvestiya Akademii Nauk SSSR, Neorganicheskie Materialy 27, 88, 1991; COD 1536614). The relaxed volume is 0.6% smaller. In the measured cell, the relaxed fractional coordinates put every atom within 0.11 Å of its measured place.", "Measured: volume 17.03 Å³/atom (diffraction)."], "structure": {"cell": {"a": 5.979, "c": 7.655}, "sites": [["Rb", "1a", 0, 0, 0], ["K", "2d", "1/3", "2/3", 0.3111], ["Gd", "1b", 0, 0, 0.5], ["V", "2d", "1/3", "2/3", 0.7579], ["O", "2d", "1/3", "2/3", 0.9732], ["O", "6i", 0.1767, 0.8233, 0.6778]], "relaxed_in": "r²SCAN", "before_relaxation": {"source": "a measured one from the Crystallography Open Database", "space_group": "P-3m1", "cell": {"a": 5.971, "c": 7.722}, "sites": [["Rb", "1a", 0, 0, 0], ["K", "2d", "1/3", "2/3", 0.2987], ["Gd", "1b", 0, 0, 0.5], ["V", "2d", "1/3", "2/3", 0.7503], ["O", "2d", "1/3", "2/3", 0.96], ["O", "6i", 0.1765, 0.8235, 0.674]]}}, "notes_on_the_results": {"notes": ["A learned potential took the relaxation's first steps, and DFT finished it. Its relaxation looked for no distortion of lower symmetry, except any that an order of spins or orbitals brings. A separate calculation of its harmonic phonons, in the same method, gave an imaginary mode. That may mean that the crystal would distort at 0 K, but in a metal or a magnet it can also be only an error of that calculation. These values are for the structure as given.", "Another state ties with parallel spins, which are shown by convention.", "The lowest orders that were compared lie within 1 meV per magnetic atom of each other, so in this method the crystal would order only below about 10 K, if at all, unless other pairs of spins couple more strongly.", "Through its 6 O, Gd shares corners with 6 V. Through its 4 O, V shares corners with 3 Gd. That count leaves out Rb and K.", "The formation energy is relative to bcc Rb, bcc K, ferromagnetic hcp Gd, bcc V and O₂ molecules.", "The relaxed crystal is itself among the listed phases, one from the Materials Project, and the Materials Project or the COD lists a sample in its space group.", "The magnetic order is undecided, since the lowest states are too close to rank with confidence.", "The gap depends on the order: in r²SCAN and on the same k-points, another state, with opposed spins and no net moment, has a gap that is 0.05 eV wider.", "The band gap is indirect, from M to Γ. Both edges of the gap belong to the majority spin. The least direct gap within one spin lies at Γ."]}, "run_times": {"relaxation_and_ground_state": ["r²SCAN single point, 5 runs (spin-polarised): from 9 s (14 atoms, 36 k-points, light settings) to 29 s (28 atoms, 24 k-points, light settings) on 4 vCPUs (AMD EPYC), summing to 83 s.", "r²SCAN single point, 4 runs (spin-polarised): from 10 s (28 atoms, 24 k-points, light settings) to 32 s (28 atoms, 144 k-points) on 16 vCPUs (AMD EPYC), summing to 68 s.", "r²SCAN relaxation (14 atoms, 36 k-points, spin-polarised, 6 steps): 20 s on 4 vCPUs (AMD EPYC).", "r²SCAN single point with band energies, 2 runs (14 atoms, 288 k-points, spin-polarised): 12 s (bands at 9 k-points) and 18 s (bands at 38 k-points) on 16 vCPUs (AMD EPYC).", "Together these used 33 vCPU-minutes."]}}